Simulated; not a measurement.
{"formula": "Fe7Pt6", "space_group": "R-3m", "property": "plasma frequency and Fermi velocity", "method": {"name": "r²SCAN", "program": "The DFT code and BoltzTraP2 26.3.1", "known_error": "In our tests on 28 metals, its plasma frequencies missed the measured ones by 13% in the median and were mostly too high, most of all in the magnets Fe and FeSn, at 1.7 and 2.6 times the measured."}, "notes": ["BoltzTraP2 interpolated the bands from 6944 irreducible k-points. The sums over the Fermi surface are at 300 K, without spin–orbit coupling. The plasma frequency is Drude's, unscreened. All electrons are taken to have one mean free path λ, which isn't calculated. Correlations that make electrons heavier are left out.", "These are the figures of the magnetic order that is given, and can change much with that order.", "The remaining notes are on the crystal's structure and ground state.", "r²SCAN puts the magnetic metals Cr, Fe and Co too low in energy beside many of their compounds, so one that has been made can seem unstable, most of all where that element is among its competing phases.", "r²SCAN can give a metal moments that are too large, or that the real one lacks, and can choose the wrong order."], "structure": {"cell": {"a": 4.832, "c": 26.088}, "sites": [["Fe", "3a", 0, 0, 0], ["Fe", "18h", 0.1659, 0.8341, 0.7439], ["Pt", "6c", 0, 0, 0.1673], ["Pt", "6c", 0, 0, 0.3458], ["Pt", "6c", 0, 0, 0.4513]], "relaxed_in": "r²SCAN", "starting_structure": "a calculated one from the Open Quantum Materials Database"}, "values": {"plasma_frequency_eV": 4.23, "rms_fermi_velocity_1e5_m_per_s": 4.22, "resistivity_times_mean_free_path_1e-16_ohm_m2": 14.7, "lowest_plasma_frequency_eV": 3.71, "highest_plasma_frequency_eV": 4.46, "resistivity_times_mean_free_path_along_best_axis_1e-16_ohm_m2": 12.8, "resistivity_times_mean_free_path_along_worst_axis_1e-16_ohm_m2": 21.1, "spin_polarisation_of_current_percent": 58}, "ground_state": {"method": "r²SCAN", "program": "dft", "energy_above_hull_meV_per_atom": 129, "magnetic_order": "ferromagnetic"}, "notes_on_the_results": {"notes": ["The plasma frequency is 4.46 eV in the ab plane and 3.71 along c, with a root mean square of 4.23.", "The resistivity times λ is 12.8 × 10⁻¹⁶ Ω m² in the ab plane and 21.1 along c, with a harmonic mean of 14.7.", "The mean plasma frequency is 3.76 eV for the majority spin and 1.94 eV for the minority spin, which add in squares. In these sums the two spins have 0.12 and 0.40 states per eV and atom, with root-mean-square velocities of 7.86 and 2.20 × 10⁵ m/s. With one relaxation time, the current's spin polarisation is 58%, in favour of the majority spin."]}, "run_times": {"this_property": ["r²SCAN single point with band energies, 51 runs (13 atoms, 500 k-points, spin-polarised): from 19 s (bands at 58 k-points) to 49 s (bands at 289 k-points) on 16 vCPUs (AMD EPYC), summing to 28 min.", "BoltzTraP2, band interpolation and Boltzmann transport, 5 runs (13 atoms): from 9 s (13 bands, 58 irreducible k-points) to 57 s (14 bands, 2,480 irreducible k-points) on 4 vCPUs (AMD EPYC), summing to 1.9 min.", "BoltzTraP2, band interpolation and Boltzmann transport (13 atoms, 14 bands, 6,944 irreducible k-points): 3.2 min on 32 vCPUs (Intel Xeon).", "Together these used 9.2 vCPU-hours."]}}